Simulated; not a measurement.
{"formula": "Ca3Be2(HPO4)2(PO4)2·4H2O", "space_group": "P2_1/c", "property": "effective masses", "method": {"name": "r²SCAN without spin–orbit coupling or phonons, as the bare bands' conductivity masses, averaged over each edge's carriers at 300 K", "program": "The DFT code and BoltzTraP2 26.3.1", "known_error": "We have no test on bands as narrow as its holes', whose masses depend strongly on the functional, and whose real carriers often hop as small polarons, while in our tests the electrons' masses of 12 semiconductors were 8% off HSE06's."}, "notes": ["A carrier's mass is the harmonic mean over directions.", "The distance to the next band is the least at one k-point, among the states within 0.1 eV of the edge.", "Values are capped at 50 mₑ. A heavier mass is only rough, and the interpolation's noise can make it far too light.", "The remaining notes are on the crystal's structure and ground state.", "The gap in r²SCAN is typically 20 to 30% too narrow, by our tests."], "values": {"electron_mass_mₑ": 0.52, "electron_masses_by_direction_mₑ": {"along a": 0.5, "along b": 0.53, "normal to the ab plane": 0.54}, "electron_density_of_states_mass_mₑ": 0.52, "effective_density_of_conduction_states_at_300_K_per_cm3": 9.3e+18, "conduction_bottom_at": "Γ", "distance_to_the_next_conduction_band_eV": 0.54, "hole_mass_mₑ": 13, "hole_masses_by_direction_mₑ": {"along c": 6.0, "along b": 25, "normal to the bc plane": "over 50"}, "hole_density_of_states_mass_mₑ": 12, "effective_density_of_valence_states_at_300_K_per_cm3": 1e+21, "valence_top_at": "Γ", "distance_to_the_next_valence_band_eV": 0.0}, "structure": {"cell": {"a": 7.042, "b": 15.016, "c": 7.323, "beta": 96.23}, "sites": [["Ca", "2a", 0, 0, 0], ["Ca", "4e", 0.045, 0.1965, 0.3601], ["Be", "4e", 0.4483, 0.7094, 0.1275], ["H", "4e", 0.1703, 0.5169, 0.144], ["H", "4e", 0.2669, 0.0225, 0.3707], ["H", "4e", 0.2753, 0.5836, 0.2791], ["H", "4e", 0.3726, 0.0839, 0.521], ["H", "4e", 0.4721, 0.562, 0.6246], ["P", "4e", 0.2341, 0.6516, 0.7911], ["P", "4e", 0.3518, 0.1514, 0.0237], ["O", "4e", 0.0359, 0.6722, 0.8468], ["O", "4e", 0.1464, 0.5626, 0.2353], ["O", "4e", 0.1488, 0.1404, 0.0729], ["O", "4e", 0.2459, 0.0625, 0.4727], ["O", "4e", 0.2433, 0.562, 0.6895], ["O", "4e", 0.2713, 0.7278, 0.6561], ["O", "4e", 0.3578, 0.2379, 0.9118], ["O", "4e", 0.3899, 0.6461, 0.9549], ["O", "4e", 0.3918, 0.0702, 0.8973], ["O", "4e", 0.4967, 0.6483, 0.311]], "relaxed_in": "r²SCAN", "starting_structure": "a calculated one from the Materials Project"}, "ground_state": {"method": "r²SCAN", "program": "dft", "energy_above_hull_meV_per_atom": 0, "magnetic_order": "none"}, "notes_on_the_results": {"notes": ["Holes, whose edge lies at Γ: 5.98 mₑ along c, 24.8 along b and 51 normal to the bc plane, with a harmonic mean of 13.2. Their density-of-states mass, with all bands and valleys, is 11.9 mₑ. At the edge's own wavevector, the next band lies 0.02 eV lower. Among the states within 0.1 eV of the edge, that vertical distance falls to zero."]}, "run_times": {"this_property": ["r²SCAN single point with band energies, 7 runs (78 atoms, 16 k-points): from 14 s (bands at 1 k-point) to 6.0 min (bands at 320 k-points) on 16 vCPUs, summing to 14 min.", "BoltzTraP2, band interpolation and Boltzmann transport (78 atoms, 14 bands, 431 irreducible k-points): 9 s on 4 vCPUs (AMD EPYC).", "Together these used 3.8 vCPU-hours."]}}